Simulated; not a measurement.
{"series": "Core levels after adsorption of pyridine on bare silicides and aluminides", "what_changes": "the compound", "about": "These values are gathered from the members' own records, and the series may have further members that aren't given here. A pair of members is compared in the methods that have both. The methods disagree on it if two put it in opposite orders, each by more than any stated margin, and it's otherwise too close to tell if one is within that margin. Signs are counted likewise. A percentage is null where the mean size is within the margin. Agreement between methods doesn't show that they're right.", "quantities": [{"quantity": "N 1s binding energy from the Fermi level, in eV", "methods_and_checks": ["Plane-wave PAW DFT in VASP 6.6.1, as the difference of total energies with and without a core hole, corrected on a surface for the hole's periodic images. Each functional takes the same structure, which r²SCAN+rVV10 in our DFT code relaxed, mostly from a learned potential's proposal. Each element's binding energies are tied to one measured line, so the functionals' agreement on their size shows little, and it's their changes between members that test them. The runs have a frozen core, and on our test molecules r²SCAN's 2p shifts of Al, Si, P and S were on average 6 to 7% larger than all-electron PySCF's, by up to 0.6 eV, and some metals' were off by as large a share or more. A small shift whose initial- and final-state parts nearly cancel can be off by a larger one. A member with unlike atoms of an element gives the sort that its note names. Unless the quantity names an element, that atom can be of another element from one member to the next, as the one that binds comes first. Outside metals each face has its own zero, its vacuum level, so a change of binding energy between faces includes that of their potentials, and spectra wouldn't show it as it stands. Members can differ in their site and coverage, and their own records have the known errors."], "members": [{"member": "bare C54-TiSi₂(001)", "note": "1s of N in pyridine, bonded to 2 C, and to Si and Ti of the surface; its sort is unchecked against measurements", "r²SCAN": 398.82, "RPBE": 398.78, "PBEsol": 398.94}, {"member": "bare CoSi₂(111), ending in a Si–Co–Si trilayer", "note": "1s of N in pyridine, bonded to 2 C, and to Si of the surface; its sort is unchecked against measurements", "r²SCAN": 399.75, "RPBE": 399.64, "PBEsol": 399.78}, {"member": "bare NiSi(010), in the setting Pnma, whose b is the shortest axis", "note": "1s of N in pyridine, bonded to 2 C, and to Si of the surface; its sort is unchecked against measurements", "r²SCAN": 398.88, "RPBE": 398.84, "PBEsol": 398.99}, {"member": "bare NiAl(110)", "note": "1s of N in pyridine, bonded to 2 C, and to Al of the surface; its sort is unchecked against measurements", "r²SCAN": 399.37, "RPBE": 399.25, "PBEsol": 399.41}, {"member": "bare RuAl(110)", "note": "1s of N in pyridine, bonded to 2 C, and to Al and Ru of the surface; its sort is unchecked against measurements", "r²SCAN": 398.35, "RPBE": 398.39, "PBEsol": 398.57}], "agreement": {"margin": 0.1, "all methods": {"on_each_member's_sign": {"agree": 5, "disagree": 0}, "on_each_pair's_order": {"agree": 9, "disagree": 0, "too_close_to_tell": 1}}, "RPBE against r²SCAN": {"on_each_member's_sign": {"agree": 5, "disagree": 0}, "on_each_pair's_order": {"agree": 9, "disagree": 0, "too_close_to_tell": 1}, "mean_difference": -0.054, "mean_absolute_difference_as_percent_of_the_mean_size": 0.0, "mean_absolute_difference_in_changes_between_members_as_percent_of_their_mean_size": 11.6}, "PBEsol against r²SCAN": {"on_each_member's_sign": {"agree": 5, "disagree": 0}, "on_each_pair's_order": {"agree": 9, "disagree": 0, "too_close_to_tell": 1}, "mean_difference": 0.104, "mean_absolute_difference_as_percent_of_the_mean_size": 0.0, "mean_absolute_difference_in_changes_between_members_as_percent_of_their_mean_size": 13.7}}}, {"quantity": "shift from free pyridine's N bonded to 2 C, in eV", "methods_and_checks": ["Plane-wave PAW DFT in VASP 6.6.1, as the difference of total energies with and without a core hole, corrected on a surface for the hole's periodic images. Each functional takes the same structure, which r²SCAN+rVV10 in our DFT code relaxed, mostly from a learned potential's proposal. Each element's binding energies are tied to one measured line, so the functionals' agreement on their size shows little, and it's their changes between members that test them. The runs have a frozen core, and on our test molecules r²SCAN's 2p shifts of Al, Si, P and S were on average 6 to 7% larger than all-electron PySCF's, by up to 0.6 eV, and some metals' were off by as large a share or more. A small shift whose initial- and final-state parts nearly cancel can be off by a larger one. A member with unlike atoms of an element gives the sort that its note names. Unless the quantity names an element, that atom can be of another element from one member to the next, as the one that binds comes first. Outside metals each face has its own zero, its vacuum level, so a change of binding energy between faces includes that of their potentials, and spectra wouldn't show it as it stands. Members can differ in their site and coverage, and their own records have the known errors."], "members": [{"member": "bare C54-TiSi₂(001)", "note": "1s of N in pyridine, bonded to 2 C, and to Si and Ti of the surface; counted from free pyridine's N bonded to 2 C; its sort is unchecked against measurements", "r²SCAN": -2.0, "RPBE": -2.05, "PBEsol": -1.9}, {"member": "bare CoSi₂(111), ending in a Si–Co–Si trilayer", "note": "1s of N in pyridine, bonded to 2 C, and to Si of the surface; counted from free pyridine's N bonded to 2 C; its sort is unchecked against measurements", "r²SCAN": 0.46, "RPBE": 0.21, "PBEsol": 0.3}, {"member": "bare NiSi(010), in the setting Pnma, whose b is the shortest axis", "note": "1s of N in pyridine, bonded to 2 C, and to Si of the surface; counted from free pyridine's N bonded to 2 C; its sort is unchecked against measurements", "r²SCAN": -0.98, "RPBE": -1.11, "PBEsol": -0.96}, {"member": "bare NiAl(110)", "note": "1s of N in pyridine, bonded to 2 C, and to Al of the surface; counted from free pyridine's N bonded to 2 C; its sort is unchecked against measurements", "r²SCAN": -0.39, "RPBE": -0.62, "PBEsol": -0.46}, {"member": "bare RuAl(110)", "note": "1s of N in pyridine, bonded to 2 C, and to Al and Ru of the surface; counted from free pyridine's N bonded to 2 C; its sort is unchecked against measurements", "r²SCAN": -1.49, "RPBE": -1.52, "PBEsol": -1.31}], "agreement": {"margin": 0.1, "all methods": {"on_each_member's_sign": {"agree": 5, "disagree": 0}, "on_each_pair's_order": {"agree": 10, "disagree": 0}}, "RPBE against r²SCAN": {"on_each_member's_sign": {"agree": 5, "disagree": 0}, "on_each_pair's_order": {"agree": 10, "disagree": 0}, "mean_difference": -0.138, "mean_absolute_difference_as_percent_of_the_mean_size": 13.0, "mean_absolute_difference_in_changes_between_members_as_percent_of_their_mean_size": 10.3}, "PBEsol against r²SCAN": {"on_each_member's_sign": {"agree": 5, "disagree": 0}, "on_each_pair's_order": {"agree": 10, "disagree": 0}, "mean_difference": 0.014, "mean_absolute_difference_as_percent_of_the_mean_size": 10.0, "mean_absolute_difference_in_changes_between_members_as_percent_of_their_mean_size": 14.1}}}, {"quantity": "C 1s binding energy from the Fermi level, in eV", "methods_and_checks": ["Plane-wave PAW DFT in VASP 6.6.1, as the difference of total energies with and without a core hole, corrected on a surface for the hole's periodic images. Each functional takes the same structure, which r²SCAN+rVV10 in our DFT code relaxed, mostly from a learned potential's proposal. Each element's binding energies are tied to one measured line, so the functionals' agreement on their size shows little, and it's their changes between members that test them. The runs have a frozen core, and on our test molecules r²SCAN's 2p shifts of Al, Si, P and S were on average 6 to 7% larger than all-electron PySCF's, by up to 0.6 eV, and some metals' were off by as large a share or more. A small shift whose initial- and final-state parts nearly cancel can be off by a larger one. A member with unlike atoms of an element gives the sort that its note names. Unless the quantity names an element, that atom can be of another element from one member to the next, as the one that binds comes first. Outside metals each face has its own zero, its vacuum level, so a change of binding energy between faces includes that of their potentials, and spectra wouldn't show it as it stands. Members can differ in their site and coverage, and their own records have the known errors."], "members": [{"member": "bare C54-TiSi₂(001)", "note": "1s of C in pyridine, bonded to H, C and N, and to Si of the surface; its sort is unchecked against measurements", "r²SCAN": 284.97, "RPBE": 284.95, "PBEsol": 285.04}, {"member": "bare CoSi₂(111), ending in a Si–Co–Si trilayer", "note": "1s of C in pyridine, bonded to H, N and C; its sort is unchecked against measurements", "r²SCAN": 285.18, "RPBE": 285.06, "PBEsol": 285.17}, {"member": "bare NiSi(010), in the setting Pnma, whose b is the shortest axis", "note": "1s of C in pyridine, bonded to H, N and C, and to Si of the surface; its sort is unchecked against measurements", "r²SCAN": 285.24, "RPBE": 285.22, "PBEsol": 285.32}, {"member": "bare NiAl(110)", "note": "1s of C in pyridine, bonded to H, N and C; its sort is unchecked against measurements", "r²SCAN": 285.33, "RPBE": 285.19, "PBEsol": 285.3}, {"member": "bare RuAl(110)", "note": "1s of C in pyridine, bonded to H, N and C, and to Al and Ru of the surface; its sort is unchecked against measurements", "r²SCAN": 284.98, "RPBE": 284.99, "PBEsol": 285.11}], "agreement": {"margin": 0.1, "all methods": {"on_each_member's_sign": {"agree": 5, "disagree": 0}, "on_each_pair's_order": {"agree": 6, "disagree": 0, "too_close_to_tell": 4}}, "RPBE against r²SCAN": {"on_each_member's_sign": {"agree": 5, "disagree": 0}, "on_each_pair's_order": {"agree": 6, "disagree": 0, "too_close_to_tell": 4}, "mean_difference": -0.058, "mean_absolute_difference_as_percent_of_the_mean_size": 0.0, "mean_absolute_difference_in_changes_between_members_as_percent_of_their_mean_size": 40.8}, "PBEsol against r²SCAN": {"on_each_member's_sign": {"agree": 5, "disagree": 0}, "on_each_pair's_order": {"agree": 6, "disagree": 0, "too_close_to_tell": 4}, "mean_difference": 0.048, "mean_absolute_difference_as_percent_of_the_mean_size": 0.0, "mean_absolute_difference_in_changes_between_members_as_percent_of_their_mean_size": 41.8}}}, {"quantity": "shift from free pyridine's C bonded to H, N and C, in eV", "methods_and_checks": ["Plane-wave PAW DFT in VASP 6.6.1, as the difference of total energies with and without a core hole, corrected on a surface for the hole's periodic images. Each functional takes the same structure, which r²SCAN+rVV10 in our DFT code relaxed, mostly from a learned potential's proposal. Each element's binding energies are tied to one measured line, so the functionals' agreement on their size shows little, and it's their changes between members that test them. The runs have a frozen core, and on our test molecules r²SCAN's 2p shifts of Al, Si, P and S were on average 6 to 7% larger than all-electron PySCF's, by up to 0.6 eV, and some metals' were off by as large a share or more. A small shift whose initial- and final-state parts nearly cancel can be off by a larger one. A member with unlike atoms of an element gives the sort that its note names. Unless the quantity names an element, that atom can be of another element from one member to the next, as the one that binds comes first. Outside metals each face has its own zero, its vacuum level, so a change of binding energy between faces includes that of their potentials, and spectra wouldn't show it as it stands. Members can differ in their site and coverage, and their own records have the known errors."], "members": [{"member": "bare C54-TiSi₂(001)", "note": "1s of C in pyridine, bonded to H, C and N, and to Si of the surface; counted from free pyridine's C bonded to H, N and C; its sort is unchecked against measurements", "r²SCAN": -2.61, "RPBE": -2.61, "PBEsol": -2.51}, {"member": "bare CoSi₂(111), ending in a Si–Co–Si trilayer", "note": "1s of C in pyridine, bonded to H, N and C; counted from free pyridine's C bonded to H, N and C; its sort is unchecked against measurements", "r²SCAN": -0.87, "RPBE": -1.09, "PBEsol": -1.02}, {"member": "bare NiSi(010), in the setting Pnma, whose b is the shortest axis", "note": "1s of C in pyridine, bonded to H, N and C, and to Si of the surface; counted from free pyridine's C bonded to H, N and C; its sort is unchecked against measurements", "r²SCAN": -1.38, "RPBE": -1.46, "PBEsol": -1.34}, {"member": "bare NiAl(110)", "note": "1s of C in pyridine, bonded to H, N and C; counted from free pyridine's C bonded to H, N and C; its sort is unchecked against measurements", "r²SCAN": -1.19, "RPBE": -1.41, "PBEsol": -1.29}, {"member": "bare RuAl(110)", "note": "1s of C in pyridine, bonded to H, N and C, and to Al and Ru of the surface; counted from free pyridine's C bonded to H, N and C; its sort is unchecked against measurements", "r²SCAN": -1.61, "RPBE": -1.64, "PBEsol": -1.48}], "agreement": {"margin": 0.1, "all methods": {"on_each_member's_sign": {"agree": 5, "disagree": 0}, "on_each_pair's_order": {"agree": 9, "disagree": 0, "too_close_to_tell": 1}}, "RPBE against r²SCAN": {"on_each_member's_sign": {"agree": 5, "disagree": 0}, "on_each_pair's_order": {"agree": 9, "disagree": 0, "too_close_to_tell": 1}, "mean_difference": -0.11, "mean_absolute_difference_as_percent_of_the_mean_size": 7.2, "mean_absolute_difference_in_changes_between_members_as_percent_of_their_mean_size": 16.2}, "PBEsol against r²SCAN": {"on_each_member's_sign": {"agree": 5, "disagree": 0}, "on_each_pair's_order": {"agree": 9, "disagree": 0, "too_close_to_tell": 1}, "mean_difference": 0.004, "mean_absolute_difference_as_percent_of_the_mean_size": 6.8, "mean_absolute_difference_in_changes_between_members_as_percent_of_their_mean_size": 19.5}}}, {"quantity": "shift from free pyridine's C bonded to H and 2 C, in eV", "methods_and_checks": ["Plane-wave PAW DFT in VASP 6.6.1, as the difference of total energies with and without a core hole, corrected on a surface for the hole's periodic images. Each functional takes the same structure, which r²SCAN+rVV10 in our DFT code relaxed, mostly from a learned potential's proposal. Each element's binding energies are tied to one measured line, so the functionals' agreement on their size shows little, and it's their changes between members that test them. The runs have a frozen core, and on our test molecules r²SCAN's 2p shifts of Al, Si, P and S were on average 6 to 7% larger than all-electron PySCF's, by up to 0.6 eV, and some metals' were off by as large a share or more. A small shift whose initial- and final-state parts nearly cancel can be off by a larger one. A member with unlike atoms of an element gives the sort that its note names. Unless the quantity names an element, that atom can be of another element from one member to the next, as the one that binds comes first. Outside metals each face has its own zero, its vacuum level, so a change of binding energy between faces includes that of their potentials, and spectra wouldn't show it as it stands. Members can differ in their site and coverage, and their own records have the known errors."], "members": [{"member": "bare C54-TiSi₂(001)", "note": "1s of C in pyridine, bonded to H and 2 C, and to Ti of the surface; counted from free pyridine's C bonded to H and 2 C (the one at 290.70 eV in r²SCAN, 1.39 and 1.39 Å from its heavy neighbours); its sort is unchecked against measurements", "r²SCAN": -2.96, "RPBE": -3.0, "PBEsol": -2.89}, {"member": "bare CoSi₂(111), ending in a Si–Co–Si trilayer", "note": "1s of C in pyridine, bonded to H and 2 C; counted from free pyridine's C bonded to H and 2 C (the one at 290.70 eV in r²SCAN, 1.39 and 1.39 Å from its heavy neighbours); its sort is unchecked against measurements. Of its like atoms that share a line, only the one with the hole gives the shift. They differ in the gas, so a step to another member can include a change of atom.", "r²SCAN": -0.4, "RPBE": -0.64, "PBEsol": -0.61}, {"member": "bare NiSi(010), in the setting Pnma, whose b is the shortest axis", "note": "1s of C in pyridine, bonded to H and 2 C, and to Ni of the surface; counted from free pyridine's C bonded to H and 2 C (the one at 291.01 eV in r²SCAN, 1.39 and 1.39 Å from its heavy neighbours); its sort is unchecked against measurements. Of its like atoms that share a line, only the one with the hole gives the shift. They differ in the gas, so a step to another member can include a change of atom.", "r²SCAN": -1.76, "RPBE": -1.85, "PBEsol": -1.75}, {"member": "bare NiAl(110)", "note": "1s of C in pyridine, bonded to H and 2 C; counted from free pyridine's C bonded to H and 2 C (the one at 290.70 eV in r²SCAN, 1.39 and 1.39 Å from its heavy neighbours); its own record has a doubt; its sort is unchecked against measurements. Of its like atoms that share a line, only the one with the hole gives the shift. They differ in the gas, so a step to another member can include a change of atom.", "r²SCAN": -0.76, "RPBE": -0.99, "PBEsol": -0.9}, {"member": "bare RuAl(110)", "note": "1s of C in pyridine, bonded to H and 2 C, and to Ru of the surface; counted from free pyridine's C bonded to H and 2 C (the one at 291.01 eV in r²SCAN, 1.39 and 1.39 Å from its heavy neighbours); its sort is unchecked against measurements. Of its like atoms that share a line, only the one with the hole gives the shift. They differ in the gas, so a step to another member can include a change of atom.", "r²SCAN": -2.11, "RPBE": -2.13, "PBEsol": -2.0}], "agreement": {"margin": 0.1, "all methods": {"on_each_member's_sign": {"agree": 5, "disagree": 0}, "on_each_pair's_order": {"agree": 10, "disagree": 0}}, "RPBE against r²SCAN": {"on_each_member's_sign": {"agree": 5, "disagree": 0}, "on_each_pair's_order": {"agree": 10, "disagree": 0}, "mean_difference": -0.124, "mean_absolute_difference_as_percent_of_the_mean_size": 7.8, "mean_absolute_difference_in_changes_between_members_as_percent_of_their_mean_size": 9.7}, "PBEsol against r²SCAN": {"on_each_member's_sign": {"agree": 5, "disagree": 0}, "on_each_pair's_order": {"agree": 10, "disagree": 0}, "mean_difference": -0.032, "mean_absolute_difference_as_percent_of_the_mean_size": 6.8, "mean_absolute_difference_in_changes_between_members_as_percent_of_their_mean_size": 13.1}}}, {"quantity": "shift from the substrate's own line, of a surface atom that the species has changed, in eV", "methods_and_checks": ["Plane-wave PAW DFT in VASP 6.6.1, as the difference of total energies with and without a core hole, corrected on a surface for the hole's periodic images. Each functional takes the same structure, which r²SCAN+rVV10 in our DFT code relaxed, mostly from a learned potential's proposal. Each element's binding energies are tied to one measured line, so the functionals' agreement on their size shows little, and it's their changes between members that test them. The runs have a frozen core, and on our test molecules r²SCAN's 2p shifts of Al, Si, P and S were on average 6 to 7% larger than all-electron PySCF's, by up to 0.6 eV, and some metals' were off by as large a share or more. A small shift whose initial- and final-state parts nearly cancel can be off by a larger one. A member with unlike atoms of an element gives the sort that its note names. Unless the quantity names an element, that atom can be of another element from one member to the next, as the one that binds comes first. Outside metals each face has its own zero, its vacuum level, so a change of binding energy between faces includes that of their potentials, and spectra wouldn't show it as it stands. Members can differ in their site and coverage, and their own records have the known errors."], "members": [{"member": "bare C54-TiSi₂(001)", "note": "2p3/2 of surface Ti bonded to 8 Si, and to N of the species; its sort is unchecked against measurements", "r²SCAN": 0.59, "RPBE": 0.55, "PBEsol": 0.55}, {"member": "bare CoSi₂(111), ending in a Si–Co–Si trilayer", "note": "2p3/2 of surface Si bonded to 3 Co and 3 Si, and to N of the species; its sort is unchecked against measurements", "r²SCAN": 0.11, "RPBE": 0.09, "PBEsol": 0.09}, {"member": "bare NiSi(010), in the setting Pnma, whose b is the shortest axis", "note": "2p3/2 of surface Ni bonded to 4 Si, and to 2 C of the species; its sort is unchecked against measurements", "r²SCAN": -0.53, "RPBE": -0.5, "PBEsol": -0.49}, {"member": "bare NiAl(110)", "note": "2p3/2 of surface Al bonded to 6 Ni and 2 Al, and to N of the species; its sort is unchecked against measurements", "r²SCAN": 0.31, "RPBE": 0.31, "PBEsol": 0.31}, {"member": "bare RuAl(110)", "note": "3d5/2 of surface Ru bonded to 6 Al and 4 Ru, and to 2 C of the species; its sort is unchecked against measurements", "r²SCAN": 0.26, "RPBE": 0.24, "PBEsol": 0.25}], "agreement": {"margin": 0.1, "all methods": {"on_each_member's_sign": {"agree": 4, "disagree": 0, "too_close_to_tell": 1}, "on_each_pair's_order": {"agree": 9, "disagree": 0, "too_close_to_tell": 1}}, "RPBE against r²SCAN": {"on_each_member's_sign": {"agree": 4, "disagree": 0, "too_close_to_tell": 1}, "on_each_pair's_order": {"agree": 9, "disagree": 0, "too_close_to_tell": 1}, "mean_difference": -0.01, "mean_absolute_difference_as_percent_of_the_mean_size": 6.1, "mean_absolute_difference_in_changes_between_members_as_percent_of_their_mean_size": 6.6}, "PBEsol against r²SCAN": {"on_each_member's_sign": {"agree": 4, "disagree": 0, "too_close_to_tell": 1}, "on_each_pair's_order": {"agree": 9, "disagree": 0, "too_close_to_tell": 1}, "mean_difference": -0.006, "mean_absolute_difference_as_percent_of_the_mean_size": 6.1, "mean_absolute_difference_in_changes_between_members_as_percent_of_their_mean_size": 7.4}}}]}